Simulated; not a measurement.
{"formula": "TiAuAl", "space_group": "F-43m", "property": "spin–orbit splittings at the band edges", "method": {"name": "r²SCAN with spin–orbit coupling", "program": "dft", "known_error": "In our tests on 11 semiconductors with no atom heavier than tellurium, r²SCAN's split-off energies were typically 5% under the measured ones (in Carrier and Wei, arXiv:cond-mat/0403409), while its gaps are usually too narrow, and its spin splittings have had only one test against measurement (Sakano et al., arXiv:1205.3005)."}, "notes": ["The bands, and so the gap, were made self-consistent with spin–orbit coupling, with no atom moved.", "Coordinates of k are in the reciprocal axes of the conventional cell.", "The remaining notes are on the crystal's structure and ground state.", "In an intermetallic compound, boride, carbide or silicide of a transition metal, the gap in r²SCAN can be too wide as well as too narrow."], "caution": "The crystal's structure or ground state is in some doubt; see the notes after the results.", "values": {"r²SCAN_gap_without_the_coupling_eV": 0.85, "r²SCAN_gap_with_the_coupling_eV": 0.76, "valence_top_at": "near k = (0.11, 0.11, 0.11)", "conduction_bottom_at": "near k = (0.99, 0.01, 0.01)", "valence_spin_splitting_meV": 9, "conduction_spin_splitting_meV": 9, "conduction_spin_splitting_coefficient_α_eV_Å": 0.22}, "structure": {"cell": {"a": 6.068}, "sites": [["Ti", "4a", 0, 0, 0], ["Au", "4c", 0.25, 0.25, 0.25], ["Al", "4b", 0.5, 0.5, 0.5]], "relaxed_in": "r²SCAN", "starting_structure": "a calculated one from the Alexandria database"}, "ground_state": {"method": "r²SCAN", "program": "dft", "energy_above_hull_meV_per_atom": 42, "magnetic_order": "none"}, "notes_on_the_results": {"notes": ["Without the coupling, neither edge is a threefold level that lies clear of the other bands, so no split-off energy is given.", "Spins at the valence edge: the band's two branches lie 9.1 meV apart. The edge lies 0.199 Å⁻¹ from Γ, where time reversal makes them meet, and 2.3 meV higher than the band there. At Γ the level is fourfold, or nearly, so no one linear coefficient describes it.", "Spins at the conduction edge: the band's two branches lie 8.9 meV apart. The edge lies 0.025 Å⁻¹ from X, where time reversal makes them meet, and 1.4 meV lower than the band there. Near X they part by 2αk, with a linear coefficient α of 0.22 eV Å across [1 0 0] and next to nothing along it. The spins turn the opposite way to k as k goes round the point, in Dresselhaus's pattern. Their component along any one axis makes up at most 50% of their squared length, with each direction of k weighted by its splitting squared. The points that are equivalent to it, or nearly, have other axes, and over them all the share is 33%. Rashba's pattern makes up 0% of the spins' squared length, with the same weights.", "The remaining notes are on the crystal's structure and ground state.", "The crystal lies 42 meV per atom above another structure of this formula, one from the Materials Project in space group P6_3/mmc."]}, "run_times": {"this_property": ["r²SCAN+SOC single point with band energies (3 atoms, 7×7×7 k-mesh, with a search for the band edges over many further k-points): 11 s on 4 vCPUs (AMD EPYC)."]}}